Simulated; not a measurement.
{"formula": "Rb3CeY2Te6", "space_group": "C2/m", "property": "Bader charges", "method": {"name": "r²SCAN+rVV10, with Bader's analysis of the density", "program": "our DFT code", "known_error": "In our tests on over 100 crystals, our DFT code's and VASP's mean charges of an element differed by 0.01 e in the median, and by about 0.3 e at most, in perchlorates, where our DFT code's match a calculation with all the electrons."}, "notes": ["A Bader charge is not an oxidation state: in a salt it's usually smaller, and in an alloy it also counts how the atoms share the space.", "Our own script averages the atoms' charges, and gives any maximum of the density on a bond between two like atoms of a non-metal or metalloid to those atoms.", "The values leave out spin–orbit coupling.", "The remaining notes are on the crystal's structure and ground state.", "r²SCAN leaves the 4f electron of trivalent Ce at the Fermi level, which can make an insulator a metal. A partly filled 4f shell has several states in r²SCAN, and a calculation can end in one that is up to 0.1 eV per atom above the lowest.", "r²SCAN+rVV10 can choose the wrong magnetic order, or give one to a crystal that really has none."], "caution": "The crystal's structure or ground state is in some doubt; see the notes after the results.", "structure": {"cell": {"a": 7.88, "b": 13.65, "c": 8.83, "beta": 107.32}, "sites": [["Rb", "2a", 0, 0, 0], ["Rb", "4g", 0, 0.3362, 0], ["Ce", "2d", 0, 0.5, 0.5], ["Y", "4h", 0, 0.167, 0.5], ["Te", "4i", 0.2255, 0, 0.7031], ["Te", "8j", 0.2393, 0.329, 0.7044]], "relaxed_in": "r²SCAN+rVV10", "starting_structure": "a calculated one from the Alexandria database"}, "values": {"mean_charges_e": {"Rb": 0.78, "Ce": 1.72, "Y": 1.89, "Te": -1.31}, "mean_basin_volumes_Å3": {"Rb": 29.8, "Ce": 22.9, "Y": 16.8, "Te": 51.2}}, "ground_state": {"method": "r²SCAN+rVV10", "program": "our DFT code", "energy_above_hull_meV_per_atom": 2, "magnetic_order": "ferromagnetic", "kind_of_order_is_decided_in_this_method": false}, "notes_on_the_results": {"notes": ["The remaining notes are on the crystal's structure and ground state.", "The magnetic order is undecided, since the lowest states are too close to rank with confidence.", "The magnetic order is in doubt, since the runs that ranked the orders may have filled the orbitals differently.", "Beside the open 4f shell of trivalent Ce, the gap in r²SCAN+rVV10 usually opens at the 4f levels, and one of this size was typically a third of HSE06's in our tests."]}, "run_times": {"this_property": ["Our DFT code, r²SCAN+rVV10 single point with Bader charges (12 atoms, 100 k-points, spin-polarised): 96 s on 16 vCPUs (Intel Xeon)."]}}